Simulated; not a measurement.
{"formula": "TaNi2Pt8", "space_group": "C2/m", "property": "Bader charges", "method": {"name": "r²SCAN, with Bader's analysis of the density", "program": "our DFT code", "known_error": "In our tests on over 100 crystals, our DFT code's and VASP's mean charges of an element differed by 0.01 e in the median, and by about 0.3 e at most, in perchlorates, where our DFT code's match a calculation with all the electrons."}, "notes": ["Sites are numbered by element in the order of the structure's list, and are given only where an element's atoms differ by 0.05 e or more.", "A Bader charge is not an oxidation state: in a salt it's usually smaller, and in an alloy it also counts how the atoms share the space.", "Our own script averages the atoms' charges, and gives any maximum of the density on a bond between two like atoms of a non-metal or metalloid to those atoms.", "Electrons between the atoms, as in an electride, count as an atom's unless the density has a maximum there.", "The values leave out spin–orbit coupling.", "The remaining notes are on the crystal's structure and ground state.", "r²SCAN can give a metal moments that are too large, or that the real one lacks, and can choose the wrong order."], "caution": "The crystal's structure or ground state is in some doubt; see the notes after the results.", "structure": {"cell": {"a": 13.942, "b": 3.924, "c": 6.186, "beta": 106.5}, "sites": [["Ta", "2a", 0, 0, 0], ["Ni", "4i", 0.2773, 0, 0.3663], ["Pt", "4i", 0.0996, 0, 0.4502], ["Pt", "4i", 0.1826, 0, 0.9192], ["Pt", "4i", 0.3625, 0, 0.8129], ["Pt", "4i", 0.4528, 0, 0.2745]], "relaxed_in": "r²SCAN", "starting_structure": "a calculated one from the Alexandria database"}, "values": {"mean_charges_e": {"Ta": 1.89, "Ni": 0.47, "Pt": -0.35}, "charges_of_unlike_sites_e": {"Pt1": -0.35, "Pt2": -0.31, "Pt3": -0.4, "Pt4": -0.36}, "mean_basin_volumes_Å3": {"Ta": 11.3, "Ni": 10.4, "Pt": 16.3}}, "ground_state": {"method": "r²SCAN", "program": "our DFT code", "energy_above_hull_meV_per_atom": 48, "magnetic_order": "ferromagnetic", "kind_of_order_is_decided_in_this_method": false}, "notes_on_the_results": {"notes": ["The remaining notes are on the crystal's structure and ground state.", "The magnetic order is undecided, since the lowest states are too close to rank with confidence."]}, "run_times": {"this_property": ["Our DFT code, r²SCAN single point with Bader charges (11 atoms, 640 k-points, spin-polarised): 2.1 min on 16 vCPUs (AMD EPYC)."]}}